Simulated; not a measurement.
{"material": "amorphous Y₁O₁.₂₉N₀.₁₄ on 4H-SiC", "family": "amorphous insulators on GaN and silicon carbide", "design": {"channel": "4H-SiC", "host": "Y", "guest": "Y", "share": 0.1, "nitrogen": 0.1}, "what": "one periodic stack of partly crystallised Y₁O₁.₂₉N₀.₁₄ and 4H-SiC(0001), with two interfaces", "formula": "Y38C120H24N6O60Si120", "method": "Quenched from the melt with the learned potential PET-MAD, and partly relaxed in r²SCAN with the channel's inner planes held. The barriers use this stack's line-up, HSE06 edges for the channel, and dielectric-dependent PBE0 edges for the vibrating glass. The channel is two mirrored halves, whose backs are capped with hydrogen and face each other across a gap.", "check_against_measurements": {"summary": "Barriers for holes were compared with 18 photoemission values from three groups, mostly of simple oxides on GaN. A change of insulator within one group's values was 0.63 eV off, against 1.03 eV for predicting no change, but among the metal oxides alone it was hardly better than predicting no change. Barriers for electrons failed the same check (1.6 eV off, no better than no change), and oxynitrides, the interface's own dipole and the other properties are unchecked.", "properties": {"barrier for holes": {"bar": "missed, with an error in a change of 0.63 eV, where 0.5 was allowed and predicting no change gives 1.03", "least_change_taken_as_resolved": "0.65 eV"}}, "failed": {"barrier for electrons": "an error in a change of 1.63 eV, against a bar of 0.50 and 1.60 for predicting no change"}}, "known_limit": "Against 12 measured cases on GaN and SiC, ten of this method's conduction edges were within about 0.8 eV, as often high as low. MgO's was about 3 eV too low, and that of an oxide of Al and Ti 1.5 eV too high. So a change in the barrier for electrons between insulators was no better than predicting none.", "caveats": ["By our own rule, a cell is partly crystallised if its cations' strongest Bragg peak is over half a perfect crystal's. Glassy ones have 0.15 to 0.4 of it, and some lie between.", "The hybrid's gaps of these glasses can miss those of real films by about 2 eV either way. Silica's is 9.9 eV against a measured 8.9 (Afanas'ev and Stesmans, 2000), and MgO's barriers on GaN are 2.3 eV for holes and 0.1 for electrons, against a measured 1.2 and 2.8 (Supardan and colleagues, 2019)."], "quench_ps": 13.8, "partly_crystallised": true, "strongest_bragg_peak_of_the_cations": 0.513, "barriers_ev": {"electrons": -0.328, "holes": 1.496}, "r2scan_gap_at_one_k_point_ev": 1.732, "largest_force_left_ev_angstrom": 0.126, "structure_from_learned_potential": {"lattice_angstrom": [[9.228, 5.328, 0.0], [-9.228, 5.328, 0.0], [0.0, 0.0, 47.581]], "sites_fractional": [["Si", 0.0058, 0.507, 0.5768], ["Si", 0.1696, 0.838, 0.5769], ["Si", 0.0016, 0.001, 0.5779], ["Si", 0.1677, 0.3389, 0.5745], ["Si", 0.3447, 0.6811, 0.5778], ["Si", 0.3328, 0.1747, 0.5765], ["Si", 0.4969, 0.5044, 0.5763], ["Si", 0.6664, 0.8367, 0.5689], ["Si", 0.5052, 0.0105, 0.5758], ["Si", 0.6703, 0.3398, 0.5779], ["Si", 0.8336, 0.667, 0.5766], ["Si", 0.8339, 0.1722, 0.5776], ["C", 0.1728, 0.6735, 0.5637], ["C", 0.3353, 0.0063, 0.5634], ["C", 0.1645, 0.1681, 0.5627], ["C", 0.3347, 0.5075, 0.5625], ["C", 0.5043, 0.844, 0.5613], ["C", 0.5024, 0.3391, 0.5636], ["C", 0.667, 0.6689, 0.5628], ["C", 0.8361, 0.0044, 0.5639], ["C", 0.6703, 0.1743, 0.563], ["C", 0.8359, 0.5036, 0.5631], ["C", 0.0004, 0.8352, 0.5636], ["C", 0.9995, 0.3365, 0.5628], ["Si", 0.1676, 0.6675, 0.5237], ["Si", 0.3335, 0.0012, 0.5235], ["Si", 0.1663, 0.1664, 0.5232], ["Si", 0.3332, 0.5012, 0.5232], ["Si", 0.4998, 0.8348, 0.522], ["Si", 0.5003, 0.3339, 0.5236], ["Si", 0.6665, 0.6661, 0.5225], ["Si", 0.8346, 0.0016, 0.5228], ["Si", 0.6675, 0.1688, 0.5234], ["Si", 0.8339, 0.5003, 0.5235], ["Si", 0.0005, 0.8335, 0.5236], ["Si", 0.9994, 0.3341, 0.5233], ["C", 0.1667, 0.5, 0.5099], ["C", 0.3333, 0.8333, 0.5099], ["C", 0.1667, 1.0, 0.5099], ["C", 0.3333, 0.3333, 0.5099], ["C", 0.5, 0.6667, 0.5099], ["C", 0.5, 0.1667, 0.5099], ["C", 0.6667, 0.5, 0.5099], ["C", 0.8333, 0.8333, 0.5099], ["C", 0.6667, 1.0, 0.5099], ["C", 0.8333, 0.3333, 0.5099], ["C", 0.0, 0.6667, 0.5099], ["C", 0.0, 0.1667, 0.5099], ["Si", 0.1667, 0.5, 0.4701], ["Si", 0.3333, 0.8333, 0.4701], ["Si", 0.1667, 1.0, 0.4701], ["Si", 0.3333, 0.3333, 0.4701], ["Si", 0.5, 0.6667, 0.4701], ["Si", 0.5, 0.1667, 0.4701], ["Si", 0.6667, 0.5, 0.4701], ["Si", 0.8333, 0.8333, 0.4701], ["Si", 0.6667, 1.0, 0.4701], ["Si", 0.8333, 0.3333, 0.4701], ["Si", 0.0, 0.6667, 0.4701], ["Si", 0.0, 0.1667, 0.4701], ["C", 0.1667, 0.6667, 0.4569], ["C", 0.3333, 0.0, 0.4569], ["C", 0.1667, 0.1667, 0.4569], ["C", 0.3333, 0.5, 0.4569], ["C", 0.5, 0.8333, 0.4569], ["C", 0.5, 0.3333, 0.4569], ["C", 0.6667, 0.6667, 0.4569], ["C", 0.8333, 0.0, 0.4569], ["C", 0.6667, 0.1667, 0.4569], ["C", 0.8333, 0.5, 0.4569], ["C", 0.0, 0.8333, 0.4569], ["C", 0.0, 0.3333, 0.4569], ["Si", 0.1667, 0.6667, 0.4172], ["Si", 0.3333, 0.0, 0.4172], ["Si", 0.1667, 0.1667, 0.4172], ["Si", 0.3333, 0.5, 0.4172], ["Si", 0.5, 0.8333, 0.4172], ["Si", 0.5, 0.3333, 0.4172], ["Si", 0.6667, 0.6667, 0.4172], ["Si", 0.8333, 0.0, 0.4172], ["Si", 0.6667, 0.1667, 0.4172], ["Si", 0.8333, 0.5, 0.4172], ["Si", 0.0, 0.8333, 0.4172], ["Si", 0.0, 0.3333, 0.4172], ["C", 1.0, 0.5, 0.4041], ["C", 0.1667, 0.8333, 0.4041], ["C", 0.0, 0.0, 0.4041], ["C", 0.1667, 0.3333, 0.4041], ["C", 0.3333, 0.6667, 0.4041], ["C", 0.3333, 0.1667, 0.4041], ["C", 0.5, 0.5, 0.4041], ["C", 0.6667, 0.8333, 0.4041], ["C", 0.5, 1.0, 0.4041], ["C", 0.6667, 0.3333, 0.4041], ["C", 0.8333, 0.6667, 0.4041], ["C", 0.8333, 0.1667, 0.4041], ["Si", 1.0, 0.5, 0.3643], ["Si", 0.1667, 0.8333, 0.3643], ["Si", 0.0, 0.0, 0.3643], ["Si", 0.1667, 0.3333, 0.3643], ["Si", 0.3333, 0.6667, 0.3643], ["Si", 0.3333, 0.1667, 0.3643], ["Si", 0.5, 0.5, 0.3643], ["Si", 0.6667, 0.8333, 0.3643], ["Si", 0.5, 1.0, 0.3643], ["Si", 0.6667, 0.3333, 0.3643], ["Si", 0.8333, 0.6667, 0.3643], ["Si", 0.8333, 0.1667, 0.3643], ["C", 0.1667, 0.6667, 0.351], ["C", 0.3333, 0.0, 0.351], ["C", 0.1667, 0.1667, 0.351], ["C", 0.3333, 0.5, 0.351], ["C", 0.5, 0.8333, 0.351], ["C", 0.5, 0.3333, 0.351], ["C", 0.6667, 0.6667, 0.351], ["C", 0.8333, 0.0, 0.351], ["C", 0.6667, 0.1667, 0.351], ["C", 0.8333, 0.5, 0.351], ["C", 0.0, 0.8333, 0.351], ["C", 0.0, 0.3333, 0.351], ["H", 0.1667, 0.6667, 0.3285], ["H", 0.3333, 0.0, 0.3285], ["H", 0.1667, 0.1667, 0.3285], ["H", 0.3333, 0.5, 0.3285], ["H", 0.5, 0.8333, 0.3285], ["H", 0.5, 0.3333, 0.3285], ["H", 0.6667, 0.6667, 0.3285], ["H", 0.8333, 0.0, 0.3285], ["H", 0.6667, 0.1667, 0.3285], ["H", 0.8333, 0.5, 0.3285], ["H", 0.0, 0.8333, 0.3285], ["H", 0.0, 0.3333, 0.3285], ["Si", 0.0032, 0.4979, 0.0001], ["Si", 0.1623, 0.832, 0.9997], ["Si", 0.9982, 0.9981, 0.0], ["Si", 0.1681, 0.3317, 0.9982], ["Si", 0.3343, 0.6693, 0.9982], ["Si", 0.3409, 0.1715, 0.0003], ["Si", 0.5029, 0.4996, 1.0], ["Si", 0.6628, 0.8327, 0.0001], ["Si", 0.5015, 0.0051, 0.9985], ["Si", 0.6742, 0.3418, 0.0009], ["Si", 0.8323, 0.6705, 0.9998], ["Si", 0.8282, 0.1622, 0.0007], ["C", 0.1682, 0.6673, 0.0125], ["C", 0.3325, 0.9997, 0.0123], ["C", 0.1689, 0.1671, 0.0121], ["C", 0.333, 0.5007, 0.0116], ["C", 0.4975, 0.8359, 0.0124], ["C", 0.5042, 0.336, 0.014], ["C", 0.6657, 0.6671, 0.0135], ["C", 0.8322, 0.9983, 0.0135], ["C", 0.6657, 0.169, 0.0133], ["C", 0.8401, 0.5064, 0.0133], ["C", 0.9993, 0.834, 0.0135], ["C", 0.0009, 0.3301, 0.0126], ["Si", 0.1672, 0.6669, 0.0526], ["Si", 0.3333, 0.9998, 0.0525], ["Si", 0.167, 0.167, 0.0525], ["Si", 0.333, 0.5002, 0.0522], ["Si", 0.4991, 0.8338, 0.0524], ["Si", 0.5007, 0.3338, 0.0532], ["Si", 0.6666, 0.6666, 0.0529], ["Si", 0.8331, 0.9995, 0.0529], ["Si", 0.666, 0.1666, 0.0529], ["Si", 0.8347, 0.5015, 0.0529], ["Si", 0.9998, 0.8333, 0.053], ["Si", 0.0005, 0.3327, 0.0526], ["C", 0.1667, 0.5, 0.066], ["C", 0.3333, 0.8333, 0.066], ["C", 0.1667, 1.0, 0.066], ["C", 0.3333, 0.3333, 0.066], ["C", 0.5, 0.6667, 0.066], ["C", 0.5, 0.1667, 0.066], ["C", 0.6667, 0.5, 0.066], ["C", 0.8333, 0.8333, 0.066], ["C", 0.6667, 1.0, 0.066], ["C", 0.8333, 0.3333, 0.066], ["C", 0.0, 0.6667, 0.066], ["C", 0.0, 0.1667, 0.066], ["Si", 0.1667, 0.5, 0.1058], ["Si", 0.3333, 0.8333, 0.1058], ["Si", 0.1667, 1.0, 0.1058], ["Si", 0.3333, 0.3333, 0.1058], ["Si", 0.5, 0.6667, 0.1058], ["Si", 0.5, 0.1667, 0.1058], ["Si", 0.6667, 0.5, 0.1058], ["Si", 0.8333, 0.8333, 0.1058], ["Si", 0.6667, 1.0, 0.1058], ["Si", 0.8333, 0.3333, 0.1058], ["Si", 0.0, 0.6667, 0.1058], ["Si", 0.0, 0.1667, 0.1058], ["C", 0.1667, 0.6667, 0.1191], ["C", 0.3333, 0.0, 0.1191], ["C", 0.1667, 0.1667, 0.1191], ["C", 0.3333, 0.5, 0.1191], ["C", 0.5, 0.8333, 0.1191], ["C", 0.5, 0.3333, 0.1191], ["C", 0.6667, 0.6667, 0.1191], ["C", 0.8333, 0.0, 0.1191], ["C", 0.6667, 0.1667, 0.1191], ["C", 0.8333, 0.5, 0.1191], ["C", 0.0, 0.8333, 0.1191], ["C", 0.0, 0.3333, 0.1191], ["Si", 0.1667, 0.6667, 0.1588], ["Si", 0.3333, 0.0, 0.1588], ["Si", 0.1667, 0.1667, 0.1588], ["Si", 0.3333, 0.5, 0.1588], ["Si", 0.5, 0.8333, 0.1588], ["Si", 0.5, 0.3333, 0.1588], ["Si", 0.6667, 0.6667, 0.1588], ["Si", 0.8333, 0.0, 0.1588], ["Si", 0.6667, 0.1667, 0.1588], ["Si", 0.8333, 0.5, 0.1588], ["Si", 0.0, 0.8333, 0.1588], ["Si", 0.0, 0.3333, 0.1588], ["C", 1.0, 0.5, 0.1719], ["C", 0.1667, 0.8333, 0.1719], ["C", 0.0, 0.0, 0.1719], ["C", 0.1667, 0.3333, 0.1719], ["C", 0.3333, 0.6667, 0.1719], ["C", 0.3333, 0.1667, 0.1719], ["C", 0.5, 0.5, 0.1719], ["C", 0.6667, 0.8333, 0.1719], ["C", 0.5, 1.0, 0.1719], ["C", 0.6667, 0.3333, 0.1719], ["C", 0.8333, 0.6667, 0.1719], ["C", 0.8333, 0.1667, 0.1719], ["Si", 1.0, 0.5, 0.2117], ["Si", 0.1667, 0.8333, 0.2117], ["Si", 0.0, 0.0, 0.2117], ["Si", 0.1667, 0.3333, 0.2117], ["Si", 0.3333, 0.6667, 0.2117], ["Si", 0.3333, 0.1667, 0.2117], ["Si", 0.5, 0.5, 0.2117], ["Si", 0.6667, 0.8333, 0.2117], ["Si", 0.5, 1.0, 0.2117], ["Si", 0.6667, 0.3333, 0.2117], ["Si", 0.8333, 0.6667, 0.2117], ["Si", 0.8333, 0.1667, 0.2117], ["C", 0.1667, 0.6667, 0.2249], ["C", 0.3333, 0.0, 0.2249], ["C", 0.1667, 0.1667, 0.2249], ["C", 0.3333, 0.5, 0.2249], ["C", 0.5, 0.8333, 0.2249], ["C", 0.5, 0.3333, 0.2249], ["C", 0.6667, 0.6667, 0.2249], ["C", 0.8333, 0.0, 0.2249], ["C", 0.6667, 0.1667, 0.2249], ["C", 0.8333, 0.5, 0.2249], ["C", 0.0, 0.8333, 0.2249], ["C", 0.0, 0.3333, 0.2249], ["H", 0.1667, 0.6667, 0.2474], ["H", 0.3333, 0.0, 0.2474], ["H", 0.1667, 0.1667, 0.2474], ["H", 0.3333, 0.5, 0.2474], ["H", 0.5, 0.8333, 0.2474], ["H", 0.5, 0.3333, 0.2474], ["H", 0.6667, 0.6667, 0.2474], ["H", 0.8333, 0.0, 0.2474], ["H", 0.6667, 0.1667, 0.2474], ["H", 0.8333, 0.5, 0.2474], ["H", 0.0, 0.8333, 0.2474], ["H", 0.0, 0.3333, 0.2474], ["N", 0.8433, 0.7838, 0.7944], ["Y", 0.3156, 0.5245, 0.6364], ["O", 0.1385, 0.704, 0.9086], ["O", 0.5877, 0.3435, 0.8918], ["Y", 0.6276, 0.4826, 0.6419], ["O", 0.3947, 0.2879, 0.8332], ["O", 0.7577, 0.4698, 0.7384], ["O", 0.7798, 0.687, 0.6663], ["O", 0.5112, 0.0189, 0.61], ["O", 0.0097, 0.4871, 0.9656], ["N", 0.3899, 0.7167, 0.6119], ["N", 0.6199, 0.8179, 0.7441], ["O", 0.4594, 0.6847, 0.6707], ["Y", 0.9385, 0.2407, 0.8157], ["Y", 0.7037, 0.8472, 0.8171], ["Y", 0.8681, 0.5943, 0.8132], ["O", 0.4192, 0.4935, 0.7668], ["O", 0.9958, 0.992, 0.9655], ["Y", 0.3722, 0.1731, 0.8736], ["N", 0.0535, 0.3204, 0.6654], ["O", 0.5779, 0.533, 0.7105], ["Y", 0.3921, 0.6757, 0.758], ["O", 0.1717, 0.3423, 0.6084], ["O", 0.9975, 0.9947, 0.6124], ["Y", 0.3583, 0.8821, 0.8191], ["O", 0.4486, 0.7448, 0.8045], ["Y", 0.7971, 0.3532, 0.871], ["O", 0.8333, 0.6835, 0.9653], ["O", 0.2776, 0.577, 0.72], ["O", 0.8125, 0.1518, 0.9667], ["O", 0.9601, 0.2928, 0.8618], ["Y", 0.8691, 0.61, 0.7003], ["O", 0.8461, 0.3758, 0.9155], ["Y", 0.7988, 0.843, 0.9363], ["Y", 0.8976, 0.1747, 0.6987], ["N", 0.114, 0.7794, 0.826], ["O", 0.8291, 0.1673, 0.6116], ["Y", 0.5663, 0.8925, 0.6416], ["O", 0.9105, 0.0307, 0.8361], ["Y", 0.5984, 0.2985, 0.713], ["O", 0.4981, 0.0177, 0.9636], ["O", 0.4747, 0.0464, 0.7861], ["O", 0.3563, 0.236, 0.7231], ["Y", 0.3144, 0.8488, 0.937], ["Y", 0.5562, 0.2447, 0.811], ["O", 0.1697, 0.3248, 0.9623], ["Y", 0.1736, 0.0139, 0.7129], ["Y", 0.6617, 0.5844, 0.8819], ["O", 0.3405, 0.0523, 0.9154], ["Y", 0.6254, 0.0285, 0.7567], ["O", 0.3777, 0.3695, 0.6594], ["O", 0.8796, 0.7954, 0.7236], ["O", 0.9461, 0.0805, 0.9161], ["O", 0.0112, 0.5104, 0.6107], ["Y", 0.8845, 0.3497, 0.6399], ["O", 0.1593, 0.0141, 0.6654], ["O", 0.3344, 0.6722, 0.9627], ["Y", 0.2767, 0.7495, 0.6921], ["O", 0.7056, 0.1734, 0.7222], ["Y", 0.0558, 0.7748, 0.8743], ["O", 0.3592, 0.1842, 0.9658], ["O", 0.6257, 0.4695, 0.797], ["Y", 0.5533, 0.2222, 0.9371], ["Y", 0.038, 0.1502, 0.8758], ["O", 0.8493, 0.5723, 0.8588], ["O", 0.5969, 0.6468, 0.8434], ["O", 0.8192, 0.6581, 0.6107], ["O", 0.0628, 0.7001, 0.6746], ["O", 0.1624, 0.3419, 0.8012], ["Y", 0.6625, 0.5925, 0.7567], ["O", 0.4756, 0.077, 0.8462], ["O", 0.4306, 0.941, 0.6667], ["O", 0.253, 0.2843, 0.9024], ["O", 0.6518, 0.8283, 0.9665], ["O", 0.7957, 0.06, 0.7857], ["Y", 0.1802, 0.1244, 0.9376], ["O", 0.2735, 0.8869, 0.7236], ["Y", 0.3871, 0.5286, 0.9368], ["Y", 0.9833, 0.804, 0.6411], ["O", 0.1488, 0.8202, 0.9649], ["O", 0.1278, 0.0451, 0.775], ["O", 0.4969, 0.5139, 0.6103], ["O", 0.6905, 0.3624, 0.9671], ["O", 0.1685, 0.848, 0.6115], ["Y", 0.2121, 0.261, 0.7612], ["O", 0.5021, 0.4901, 0.9659], ["O", 0.324, 0.1798, 0.6107], ["O", 0.6777, 0.3476, 0.6124], ["N", 0.0429, 0.1439, 0.7279], ["Y", 0.3417, 0.0219, 0.6363], ["O", 0.7933, 0.3424, 0.8204], ["O", 0.8742, 0.7301, 0.9053], ["O", 0.7539, 0.9767, 0.6739], ["Y", 0.8955, 0.9474, 0.7564], ["Y", 0.9609, 0.2862, 0.9388], ["Y", 0.0647, 0.9589, 0.8163], ["O", 0.1349, 0.01, 0.8649], ["Y", 0.424, 0.485, 0.8151], ["O", 0.7323, 0.3941, 0.6742], ["Y", 0.9381, 0.6003, 0.9373], ["Y", 0.1343, 0.1875, 0.6418], ["O", 0.5751, 0.6679, 0.9125], ["Y", 0.6683, 0.7711, 0.6972], ["Y", 0.3466, 0.4275, 0.7011]]}, "structure_after_r2scan": {"lattice_angstrom": [[9.228, 5.328, 0.0], [-9.228, 5.328, 0.0], [0.0, 0.0, 47.581]], "sites_fractional": [["Si", 0.0043, 0.5046, 0.5769], ["Si", 0.167, 0.8347, 0.5768], ["Si", 0.0006, 0.9989, 0.5777], ["Si", 0.1666, 0.3368, 0.5747], ["Si", 0.3441, 0.6795, 0.5779], ["Si", 0.332, 0.1722, 0.5766], ["Si", 0.4964, 0.5019, 0.576], ["Si", 0.6654, 0.8346, 0.5684], ["Si", 0.5037, 0.0082, 0.5758], ["Si", 0.6697, 0.3371, 0.5775], ["Si", 0.8321, 0.6651, 0.5764], ["Si", 0.8322, 0.1689, 0.5774], ["C", 0.1713, 0.6711, 0.5638], ["C", 0.3334, 0.0036, 0.5636], ["C", 0.1642, 0.1671, 0.5629], ["C", 0.334, 0.5055, 0.5626], ["C", 0.5032, 0.8423, 0.5613], ["C", 0.5017, 0.3367, 0.5636], ["C", 0.666, 0.6671, 0.5626], ["C", 0.8353, 0.0021, 0.5638], ["C", 0.6691, 0.1717, 0.563], ["C", 0.8353, 0.502, 0.5632], ["C", 0.9991, 0.8333, 0.5636], ["C", 0.9986, 0.3347, 0.563], ["Si", 0.1674, 0.6669, 0.5238], ["Si", 0.3332, 0.0008, 0.5236], ["Si", 0.1662, 0.166, 0.5234], ["Si", 0.3329, 0.5008, 0.5233], ["Si", 0.4997, 0.8347, 0.522], ["Si", 0.5, 0.3333, 0.5237], ["Si", 0.6663, 0.6658, 0.5223], ["Si", 0.8342, 0.001, 0.5227], ["Si", 0.6673, 0.1684, 0.5234], ["Si", 0.834, 0.5, 0.5236], ["Si", 0.0003, 0.8331, 0.5236], ["Si", 0.9991, 0.3338, 0.5234], ["C", 0.1667, 0.5, 0.5099], ["C", 0.3333, 0.8333, 0.5099], ["C", 0.1667, 1.0, 0.5099], ["C", 0.3333, 0.3333, 0.5099], ["C", 0.5, 0.6667, 0.5099], ["C", 0.5, 0.1667, 0.5099], ["C", 0.6667, 0.5, 0.5099], ["C", 0.8333, 0.8333, 0.5099], ["C", 0.6667, 1.0, 0.5099], ["C", 0.8333, 0.3333, 0.5099], ["C", 0.0, 0.6667, 0.5099], ["C", 0.0, 0.1667, 0.5099], ["Si", 0.1667, 0.5, 0.4701], ["Si", 0.3333, 0.8333, 0.4701], ["Si", 0.1667, 1.0, 0.4701], ["Si", 0.3333, 0.3333, 0.4701], ["Si", 0.5, 0.6667, 0.4701], ["Si", 0.5, 0.1667, 0.4701], ["Si", 0.6667, 0.5, 0.4701], ["Si", 0.8333, 0.8333, 0.4701], ["Si", 0.6667, 1.0, 0.4701], ["Si", 0.8333, 0.3333, 0.4701], ["Si", 0.0, 0.6667, 0.4701], ["Si", 0.0, 0.1667, 0.4701], ["C", 0.1667, 0.6667, 0.4569], ["C", 0.3333, 0.0, 0.4569], ["C", 0.1667, 0.1667, 0.4569], ["C", 0.3333, 0.5, 0.4569], ["C", 0.5, 0.8333, 0.4569], ["C", 0.5, 0.3333, 0.4569], ["C", 0.6667, 0.6667, 0.4569], ["C", 0.8333, 0.0, 0.4569], ["C", 0.6667, 0.1667, 0.4569], ["C", 0.8333, 0.5, 0.4569], ["C", 0.0, 0.8333, 0.4569], ["C", 0.0, 0.3333, 0.4569], ["Si", 0.1667, 0.6667, 0.4172], ["Si", 0.3333, 0.0, 0.4172], ["Si", 0.1667, 0.1667, 0.4172], ["Si", 0.3333, 0.5, 0.4172], ["Si", 0.5, 0.8333, 0.4172], ["Si", 0.5, 0.3333, 0.4172], ["Si", 0.6667, 0.6667, 0.4172], ["Si", 0.8333, 0.0, 0.4172], ["Si", 0.6667, 0.1667, 0.4172], ["Si", 0.8333, 0.5, 0.4172], ["Si", 0.0, 0.8333, 0.4172], ["Si", 0.0, 0.3333, 0.4172], ["C", 1.0, 0.5, 0.4041], ["C", 0.1667, 0.8333, 0.4041], ["C", 0.0, 0.0, 0.4041], ["C", 0.1667, 0.3333, 0.4041], ["C", 0.3333, 0.6667, 0.4041], ["C", 0.3333, 0.1667, 0.4041], ["C", 0.5, 0.5, 0.4041], ["C", 0.6667, 0.8333, 0.4041], ["C", 0.5, 1.0, 0.4041], ["C", 0.6667, 0.3333, 0.4041], ["C", 0.8333, 0.6667, 0.4041], ["C", 0.8333, 0.1667, 0.4041], ["Si", 1.0, 0.5, 0.3643], ["Si", 0.1667, 0.8333, 0.3643], ["Si", 0.0, 0.0, 0.3643], ["Si", 0.1667, 0.3333, 0.3643], ["Si", 0.3333, 0.6667, 0.3643], ["Si", 0.3333, 0.1667, 0.3643], ["Si", 0.5, 0.5, 0.3643], ["Si", 0.6667, 0.8333, 0.3643], ["Si", 0.5, 1.0, 0.3643], ["Si", 0.6667, 0.3333, 0.3643], ["Si", 0.8333, 0.6667, 0.3643], ["Si", 0.8333, 0.1667, 0.3643], ["C", 0.1667, 0.6667, 0.351], ["C", 0.3333, 0.0, 0.351], ["C", 0.1667, 0.1667, 0.351], ["C", 0.3333, 0.5, 0.351], ["C", 0.5, 0.8333, 0.351], ["C", 0.5, 0.3333, 0.351], ["C", 0.6667, 0.6667, 0.351], ["C", 0.8333, 0.0, 0.351], ["C", 0.6667, 0.1667, 0.351], ["C", 0.8333, 0.5, 0.351], ["C", 0.0, 0.8333, 0.351], ["C", 0.0, 0.3333, 0.351], ["H", 0.1667, 0.6667, 0.3285], ["H", 0.3333, 0.0, 0.3285], ["H", 0.1667, 0.1667, 0.3285], ["H", 0.3333, 0.5, 0.3285], ["H", 0.5, 0.8333, 0.3285], ["H", 0.5, 0.3333, 0.3285], ["H", 0.6667, 0.6667, 0.3285], ["H", 0.8333, 0.0, 0.3285], ["H", 0.6667, 0.1667, 0.3285], ["H", 0.8333, 0.5, 0.3285], ["H", 0.0, 0.8333, 0.3285], ["H", 0.0, 0.3333, 0.3285], ["Si", 0.0026, 0.4964, 0.0001], ["Si", 0.1616, 0.831, 0.0002], ["Si", 0.9972, 0.9966, 0.0003], ["Si", 0.1679, 0.3304, 0.9984], ["Si", 0.3337, 0.668, 0.9987], ["Si", 0.3399, 0.1698, 0.0004], ["Si", 0.5032, 0.4986, 0.0004], ["Si", 0.6623, 0.831, 0.0001], ["Si", 0.5003, 0.0027, 0.9988], ["Si", 0.6734, 0.34, 0.0007], ["Si", 0.8322, 0.6694, 0.0001], ["Si", 0.8274, 0.1607, 0.0007], ["C", 0.1672, 0.6659, 0.0126], ["C", 0.332, 0.9987, 0.0125], ["C", 0.1683, 0.1658, 0.0121], ["C", 0.3331, 0.4996, 0.0117], ["C", 0.4978, 0.8348, 0.0126], ["C", 0.5037, 0.3343, 0.014], ["C", 0.6658, 0.6661, 0.0136], ["C", 0.8314, 0.9972, 0.0135], ["C", 0.6652, 0.1678, 0.0132], ["C", 0.8391, 0.5045, 0.0132], ["C", 0.9988, 0.833, 0.0138], ["C", 0.0003, 0.3288, 0.0125], ["Si", 0.1669, 0.6666, 0.0526], ["Si", 0.3331, 0.9995, 0.0526], ["Si", 0.1668, 0.1666, 0.0525], ["Si", 0.3329, 0.4999, 0.0523], ["Si", 0.4992, 0.8337, 0.0525], ["Si", 0.5008, 0.3335, 0.0532], ["Si", 0.6666, 0.6665, 0.0529], ["Si", 0.8329, 0.9992, 0.0529], ["Si", 0.6658, 0.1664, 0.0528], ["Si", 0.8346, 0.5012, 0.0528], ["Si", 0.9996, 0.833, 0.0531], ["Si", 0.0003, 0.3323, 0.0526], ["C", 0.1667, 0.5, 0.066], ["C", 0.3333, 0.8333, 0.066], ["C", 0.1667, 1.0, 0.066], ["C", 0.3333, 0.3333, 0.066], ["C", 0.5, 0.6667, 0.066], ["C", 0.5, 0.1667, 0.066], ["C", 0.6667, 0.5, 0.066], ["C", 0.8333, 0.8333, 0.066], ["C", 0.6667, 1.0, 0.066], ["C", 0.8333, 0.3333, 0.066], ["C", 0.0, 0.6667, 0.066], ["C", 0.0, 0.1667, 0.066], ["Si", 0.1667, 0.5, 0.1058], ["Si", 0.3333, 0.8333, 0.1058], ["Si", 0.1667, 1.0, 0.1058], ["Si", 0.3333, 0.3333, 0.1058], ["Si", 0.5, 0.6667, 0.1058], ["Si", 0.5, 0.1667, 0.1058], ["Si", 0.6667, 0.5, 0.1058], ["Si", 0.8333, 0.8333, 0.1058], ["Si", 0.6667, 1.0, 0.1058], ["Si", 0.8333, 0.3333, 0.1058], ["Si", 0.0, 0.6667, 0.1058], ["Si", 0.0, 0.1667, 0.1058], ["C", 0.1667, 0.6667, 0.1191], ["C", 0.3333, 0.0, 0.1191], ["C", 0.1667, 0.1667, 0.1191], ["C", 0.3333, 0.5, 0.1191], ["C", 0.5, 0.8333, 0.1191], ["C", 0.5, 0.3333, 0.1191], ["C", 0.6667, 0.6667, 0.1191], ["C", 0.8333, 0.0, 0.1191], ["C", 0.6667, 0.1667, 0.1191], ["C", 0.8333, 0.5, 0.1191], ["C", 0.0, 0.8333, 0.1191], ["C", 0.0, 0.3333, 0.1191], ["Si", 0.1667, 0.6667, 0.1588], ["Si", 0.3333, 0.0, 0.1588], ["Si", 0.1667, 0.1667, 0.1588], ["Si", 0.3333, 0.5, 0.1588], ["Si", 0.5, 0.8333, 0.1588], ["Si", 0.5, 0.3333, 0.1588], ["Si", 0.6667, 0.6667, 0.1588], ["Si", 0.8333, 0.0, 0.1588], ["Si", 0.6667, 0.1667, 0.1588], ["Si", 0.8333, 0.5, 0.1588], ["Si", 0.0, 0.8333, 0.1588], ["Si", 0.0, 0.3333, 0.1588], ["C", 1.0, 0.5, 0.1719], ["C", 0.1667, 0.8333, 0.1719], ["C", 0.0, 0.0, 0.1719], ["C", 0.1667, 0.3333, 0.1719], ["C", 0.3333, 0.6667, 0.1719], ["C", 0.3333, 0.1667, 0.1719], ["C", 0.5, 0.5, 0.1719], ["C", 0.6667, 0.8333, 0.1719], ["C", 0.5, 1.0, 0.1719], ["C", 0.6667, 0.3333, 0.1719], ["C", 0.8333, 0.6667, 0.1719], ["C", 0.8333, 0.1667, 0.1719], ["Si", 1.0, 0.5, 0.2117], ["Si", 0.1667, 0.8333, 0.2117], ["Si", 0.0, 0.0, 0.2117], ["Si", 0.1667, 0.3333, 0.2117], ["Si", 0.3333, 0.6667, 0.2117], ["Si", 0.3333, 0.1667, 0.2117], ["Si", 0.5, 0.5, 0.2117], ["Si", 0.6667, 0.8333, 0.2117], ["Si", 0.5, 1.0, 0.2117], ["Si", 0.6667, 0.3333, 0.2117], ["Si", 0.8333, 0.6667, 0.2117], ["Si", 0.8333, 0.1667, 0.2117], ["C", 0.1667, 0.6667, 0.2249], ["C", 0.3333, 0.0, 0.2249], ["C", 0.1667, 0.1667, 0.2249], ["C", 0.3333, 0.5, 0.2249], ["C", 0.5, 0.8333, 0.2249], ["C", 0.5, 0.3333, 0.2249], ["C", 0.6667, 0.6667, 0.2249], ["C", 0.8333, 0.0, 0.2249], ["C", 0.6667, 0.1667, 0.2249], ["C", 0.8333, 0.5, 0.2249], ["C", 0.0, 0.8333, 0.2249], ["C", 0.0, 0.3333, 0.2249], ["H", 0.1667, 0.6667, 0.2474], ["H", 0.3333, 0.0, 0.2474], ["H", 0.1667, 0.1667, 0.2474], ["H", 0.3333, 0.5, 0.2474], ["H", 0.5, 0.8333, 0.2474], ["H", 0.5, 0.3333, 0.2474], ["H", 0.6667, 0.6667, 0.2474], ["H", 0.8333, 0.0, 0.2474], ["H", 0.6667, 0.1667, 0.2474], ["H", 0.8333, 0.5, 0.2474], ["H", 0.0, 0.8333, 0.2474], ["H", 0.0, 0.3333, 0.2474], ["N", 0.8353, 0.7699, 0.7947], ["Y", 0.3198, 0.5227, 0.6358], ["O", 0.1294, 0.6937, 0.9094], ["O", 0.5816, 0.3304, 0.8918], ["Y", 0.6261, 0.4744, 0.6409], ["O", 0.3894, 0.2743, 0.8332], ["O", 0.7553, 0.4576, 0.7376], ["O", 0.7772, 0.6761, 0.6665], ["O", 0.5087, 0.0152, 0.6102], ["O", 0.0086, 0.4837, 0.9655], ["N", 0.3912, 0.7152, 0.612], ["N", 0.6158, 0.8055, 0.7436], ["O", 0.4586, 0.6842, 0.6706], ["Y", 0.9319, 0.2266, 0.8153], ["Y", 0.6967, 0.8357, 0.817], ["Y", 0.8617, 0.5801, 0.8133], ["O", 0.4157, 0.4805, 0.7667], ["O", 0.9934, 0.9897, 0.9658], ["Y", 0.3642, 0.1594, 0.874], ["N", 0.0488, 0.3105, 0.6662], ["O", 0.5712, 0.5196, 0.7104], ["Y", 0.3889, 0.6616, 0.7576], ["O", 0.1702, 0.3401, 0.6088], ["O", 0.9962, 0.991, 0.6124], ["Y", 0.3499, 0.8684, 0.8187], ["O", 0.4447, 0.7369, 0.8037], ["Y", 0.7917, 0.3405, 0.8711], ["O", 0.8328, 0.6807, 0.9655], ["O", 0.2757, 0.5673, 0.7195], ["O", 0.8123, 0.1496, 0.9666], ["O", 0.9524, 0.2785, 0.8611], ["Y", 0.8668, 0.5987, 0.6996], ["O", 0.8451, 0.3672, 0.915], ["Y", 0.7978, 0.837, 0.9368], ["Y", 0.8936, 0.1637, 0.6989], ["N", 0.1052, 0.7644, 0.8261], ["O", 0.8261, 0.1596, 0.6116], ["Y", 0.5655, 0.8918, 0.6415], ["O", 0.9013, 0.0164, 0.8362], ["Y", 0.5943, 0.2866, 0.7121], ["O", 0.4934, 0.0117, 0.9637], ["O", 0.4683, 0.0339, 0.7862], ["O", 0.3518, 0.2218, 0.7228], ["Y", 0.3065, 0.8395, 0.9377], ["Y", 0.5504, 0.2301, 0.8114], ["O", 0.1706, 0.3228, 0.9623], ["Y", 0.1707, 0.9993, 0.7125], ["Y", 0.6536, 0.5715, 0.8822], ["O", 0.3341, 0.0421, 0.9156], ["Y", 0.6155, 0.0133, 0.7563], ["O", 0.3777, 0.3638, 0.6592], ["O", 0.872, 0.779, 0.7241], ["O", 0.9439, 0.0728, 0.9162], ["O", 0.0089, 0.5057, 0.6111], ["Y", 0.8815, 0.3408, 0.6394], ["O", 0.156, 0.009, 0.6653], ["O", 0.3327, 0.6699, 0.9633], ["Y", 0.2792, 0.7436, 0.6917], ["O", 0.7006, 0.1617, 0.7226], ["Y", 0.0466, 0.7611, 0.8748], ["O", 0.3572, 0.182, 0.9657], ["O", 0.6199, 0.4545, 0.7966], ["Y", 0.547, 0.2129, 0.9378], ["Y", 0.0331, 0.139, 0.8758], ["O", 0.8408, 0.5589, 0.8588], ["O", 0.5899, 0.6344, 0.8433], ["O", 0.8157, 0.6556, 0.6106], ["O", 0.0655, 0.7032, 0.6755], ["O", 0.1554, 0.3274, 0.8006], ["Y", 0.6604, 0.579, 0.756], ["O", 0.4668, 0.0607, 0.8463], ["O", 0.431, 0.9412, 0.6671], ["O", 0.2465, 0.2692, 0.9012], ["O", 0.6498, 0.8229, 0.9664], ["O", 0.7865, 0.0452, 0.7855], ["Y", 0.1768, 0.1177, 0.9378], ["O", 0.2781, 0.8793, 0.724], ["Y", 0.3874, 0.5284, 0.9382], ["Y", 0.98, 0.7999, 0.6408], ["O", 0.1478, 0.821, 0.9654], ["O", 0.1199, 0.0319, 0.7757], ["O", 0.4971, 0.5105, 0.6101], ["O", 0.6894, 0.3593, 0.9666], ["O", 0.1638, 0.8411, 0.6115], ["Y", 0.2075, 0.2458, 0.7609], ["O", 0.5044, 0.4898, 0.9662], ["O", 0.3231, 0.1757, 0.6109], ["O", 0.6772, 0.3425, 0.6122], ["N", 0.0372, 0.1297, 0.7282], ["Y", 0.3365, 0.0143, 0.6359], ["O", 0.7867, 0.3293, 0.8205], ["O", 0.8653, 0.7167, 0.9053], ["O", 0.752, 0.9661, 0.6741], ["Y", 0.8887, 0.9343, 0.7562], ["Y", 0.9618, 0.2815, 0.939], ["Y", 0.0555, 0.9439, 0.8166], ["O", 0.1262, 0.9961, 0.8651], ["Y", 0.4219, 0.4714, 0.8146], ["O", 0.7304, 0.3836, 0.6739], ["Y", 0.926, 0.5858, 0.9377], ["Y", 0.1323, 0.1822, 0.6413], ["O", 0.5711, 0.6606, 0.9123], ["Y", 0.6646, 0.759, 0.6966], ["Y", 0.3401, 0.4135, 0.7007]]}, "definitions": "The barrier for holes is the channel's valence edge less the insulator's, and that for electrons is the insulator's conduction edge less the channel's. By our own rule, the glass's valence edge passes over one filled level for every 20 anions, which in oxides usually puts it 0.2 to 0.7 eV under the highest, and with nitrogen can put it further. Its conduction edge passes over up to as many empty levels that are spread over fewer than ten atoms.", "run_times": ["r²SCAN and HSE06 on the channel's crystal (8 atoms): 8 s on 16 vCPUs (Intel Xeon).", "melt, quench and vibrations of the glass with PET-MAD, 6 runs (102 atoms): 1,821 to 2,378 s each on 4 vCPUs (AMD EPYC).", "r²SCAN relaxation of the glass in the DFT code, 6 runs (102 atoms): 200 to 579 s each on 16 vCPUs (AMD EPYC, Intel Xeon).", "levels of the glass in the DFT code, once with HSE06 and twice with dielectric-dependent PBE0, 6 runs (102 atoms): 327 to 630 s each on 16 vCPUs (AMD EPYC, Intel Xeon).", "melt and quench of the insulator on the channel with PET-MAD, 10 runs (272 atoms): 555 to 1,531 s each on 16 vCPUs (AMD EPYC, Intel Xeon).", "r²SCAN relaxation of the stack in the DFT code, 10 runs (368 atoms): 275 to 807 s each on 16 vCPUs (AMD EPYC, Intel Xeon)."]}